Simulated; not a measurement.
{"formula": "Bi2Se2S", "space_group": "R3m", "property": "point defect", "of": {"defect": "F on S's site"}, "method": {"name": "DD-RSH-CAM supercell at one k-point, with the atoms held where r²SCAN+rVV10 left them after a search in PBEsol, and corrected for its size", "program": "VASP 6.6.1, with our DFT code for the band gap and the permittivities, and pydefect 0.10.1 for the correction", "known_error": "Seventeen donors' levels were 0.19 eV from measured ones on average, but the six deeper than 0.1 eV were 0.4 off and the worst 1.7."}, "notes": ["Charges from +1 to −1 were calculated, in a supercell of 50 atoms whose images lie 10.9 Å apart. There, at one mean-value k-point, away from Γ, VASP relaxed ten defect structures with PBEsol, and then, with r²SCAN+rVV10, the best at each charge that the defect held. A relaxation stops, often at its first step in the second functional, once it is predicted to gain under 4 meV more in the first or 8 meV in the second, and that gain is counted. One that runs out of steps may have up to 50 meV left. The size correction (after Kumagai and Oba) uses a static permittivity of 13 to 83 by axis.", "Only the nearest neighbours are listed, so longer bonds may be left out.", "A shallow level's depth isn't the hybrid's own, since the model takes its mass and permittivity from the study in r²SCAN.", "The remaining notes are on the crystal's structure and ground state.", "The ground state's two gaps alone don't show whether spin–orbit coupling has inverted the bands.", "Without spin–orbit coupling, the gap in r²SCAN+rVV10 of a compound of Pb, Bi or Po can be far wider than the real one, as it is in PbTe and Bi₂Te₃.", "With spin–orbit coupling a gap in r²SCAN+rVV10 is usually too narrow, unless the bands are inverted, so it needn't be nearer the real one than the gap without."], "caution": "Some of these results are doubtful; see the notes after them.", "structure": {"cell": {"a": 4.104, "c": 28.899}, "sites": [["Bi", "3a", 0, 0, 0], ["Bi", "3a", 0, 0, 0.1981], ["Se", "3a", 0, 0, 0.3876], ["Se", "3a", 0, 0, 0.5985], ["S", "3a", 0, 0, 0.8168]], "relaxed_in": "r²SCAN+rVV10", "starting_structure": "a calculated one from the Open Quantum Materials Database"}, "values": {"host_band_gap_eV": 1.03, "stable_charges": [1, 0], "transition_levels": [{"charges": "+1/0", "above_valence_band_eV": 1.03, "below_conduction_band_eV": 0.0, "kind": "shallow donor"}]}, "ground_state": {"method": "r²SCAN+rVV10", "program": "our DFT code", "energy_above_hull_meV_per_atom": 23, "magnetic_order": "none"}, "notes_on_the_results": {"notes": ["VASP then ran DD-RSH-CAM on two of the defect's structures and on the perfect cell, with the atoms held. Those are the states that were stable in r²SCAN or might become so, and the hybrid hasn't tested any other charge. The valence-band top is the perfect cell's highest level, moved by r²SCAN's step from its k-point to the true top, and the gap of 1.0 eV is DD-RSH-CAM's by our DFT code. These values leave out spin–orbit coupling, which narrows the ground state's gap by 0.65 eV. DD-RSH-CAM's share of exact exchange falls from 100% at short range to 7% at long range, which is the inverse of the crystal's electronic permittivity, and is half way between at 0.4 Å.", "As the Fermi level rises through the gap, the defect's charge goes from +1 to 0. (+1/0) is shallow: no deeper state of its electron was found, and a hydrogen-like model with a calculated band mass of 0.21 free-electron masses binds it by under 0.01 eV. No negative state was found to be stable in the gap.", "Counting from the valence-band top, the study from r²SCAN+rVV10's energies, in HSE06's gap of 1.1 eV, has (+1/0) shallow, under 0.01 eV from the conduction-band bottom by a hydrogen-like model.", "At a charge of +1, it has 3 Bi at 2.49 to 2.56 Å, where S had 3 Bi at 2.75 Å, and lies 0.7 Å off the site.", "In DD-RSH-CAM some of the charge is in a band at a charge of 0, so that state is left out.", "At a charge of −1 the extra electrons spread widely from each of the search's usual starting structures that settled in PBEsol, whose conduction band lies too low. So four distorted starting structures were relaxed again at a k-point where that band lies 0.33 eV higher. None gave a settled structure with those electrons localised in the gap. A DX centre isn't ruled out.", "These further numbers aren't settled. A state at a charge of 0 isn't counted, since some of the charge is in a band. If it is counted, then by DD-RSH-CAM's own states, at +1 and 0, (+1/0) lies 0.29 eV inside the conduction band. The energy of so spread an electron depends on the cell. At its one k-point, the perfect crystal's lowest empty level lies 0.56 eV above the conduction-band bottom, and the electron gains up to 0.12 eV by exchange with itself.", "The remaining notes are on the crystal's structure and ground state.", "The crystal lies 23 meV per atom above another structure of this formula, one built by analogy with a form of Bi₂Te₂S, in space group R-3m."]}, "run_times": {"this_property": ["Our DFT code, r²SCAN DFPT permittivity and Born charges with their ground state (5 atoms, 200 k-points, 675-point k-mesh for the density and further k-points of its own for the field's response): 57 s on 16 vCPUs (AMD EPYC).", "Our DFT code, RPA@r²SCAN dielectric matrix at one q-point with its ground state (5 atoms, 4 k-points, 1,261 empty bands, 150 eV screening cutoff): 10 s on 16 vCPUs (AMD EPYC).", "Our DFT code, DD-RSH-CAM single point (5 atoms, 121 k-points): 48 s on 16 vCPUs (AMD EPYC).", "Our DFT code, DD-RSH-CAM's screened stand-in single point with band energies (5 atoms, 121 k-points, bands at 5 k-points): 93 s on 16 vCPUs (AMD EPYC).", "Our DFT code, r²SCAN single point, 2 runs (5 atoms): 7 s (100 k-points) and 9 s (338 k-points) on 4 vCPUs (AMD EPYC).", "Our DFT code, r²SCAN single point with band energies, 2 runs (5 atoms, 200 k-points): 10 s (bands at 7 k-points) and 19 s (bands at 104 k-points) on 4 vCPUs (AMD EPYC).", "Our DFT code, HSE06 single point with band energies (5 atoms, 121 k-points, bands at 5 k-points): 90 s on 16 vCPUs (AMD EPYC).", "Our DFT code, r²SCAN single point with band energies (5 atoms, 144 k-points, bands at 4 k-points): 7 s on 4 vCPUs (AMD EPYC).", "Our DFT code, r²SCAN DFPT Γ-point phonons, permittivity and Born charges with their ground state (5 atoms, 200 k-points, 675-point k-mesh for the density and further k-points of its own for the field's response): 69 s on 16 vCPUs (AMD EPYC).", "pydefect, finite-size charge corrections, 10 runs: 2 to 3 s each on 4 vCPUs, summing to 24 s.", "Its runs, timed or not, include those on the perfect crystal, and the semilocal search for the defect's structures."]}}